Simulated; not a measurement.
{"formula": "Ba2GeSi3O10", "space_group": "P2_1", "property": "band gap under pressure", "method": {"name": "r²SCAN, from cells of slightly less and more volume with the shape and atoms relaxed, at 0 K", "program": "dft", "known_error": "In our tests of r²SCAN on nine mostly stiff crystals without moments, the gap's dE/d ln V was on average 1.0 eV from the measured one and its dE/dP 7 meV per GPa, though a soft crystal's error per GPa can be many times that."}, "notes": ["The remaining notes are on the crystal's structure and ground state.", "The gap in r²SCAN is typically 20 to 30% too narrow, by our tests."], "values": {"gap_slope_with_pressure_meV_per_GPa": 53.6, "gap_slope_with_log_volume_eV": -2.88, "least_direct_gap_slope_with_log_volume_eV": -2.5, "hydrostatic_bulk_modulus_GPa": 53.7}, "structure": {"cell": {"a": 4.652, "b": 13.674, "c": 7.772, "beta": 90.14}, "sites": [["Ba", "2a", 0.0354, 0, 0.0022], ["Ba", "2a", 0.4606, 0.9133, 0.4984], ["Ge", "2a", 0.3893, 0.6405, 0.2963], ["Si", "2a", 0.1136, 0.277, 0.8048], ["Si", "2a", 0.1163, 0.2742, 0.204], ["Si", "2a", 0.3828, 0.641, 0.7064], ["O", "2a", 0.0064, 0.8693, 0.7071], ["O", "2a", 0.0238, 0.8714, 0.2782], ["O", "2a", 0.0751, 0.6759, 0.1862], ["O", "2a", 0.0935, 0.6781, 0.8073], ["O", "2a", 0.2105, 0.2987, 0.0046], ["O", "2a", 0.2808, 0.6159, 0.5088], ["O", "2a", 0.407, 0.237, 0.3045], ["O", "2a", 0.4041, 0.248, 0.6961], ["O", "2a", 0.4826, 0.0355, 0.7904], ["O", "2a", 0.493, 0.0454, 0.2066]], "relaxed_in": "r²SCAN", "starting_structure": "a calculated one from the Materials Project"}, "ground_state": {"method": "r²SCAN", "program": "dft", "energy_above_hull_meV_per_atom": 17, "band_gap_eV": 4.96, "magnetic_order": "none"}, "notes_on_the_results": {"notes": ["With 2% less and more volume (steps of 0.02 in ln V), and the shape and atoms relaxed, the pressure changes by +1.11 and −1.04 GPa, which is a bulk modulus of 53.7 GPa. Each 1% of volume changes a by 0.49%, b by 0.26% and c by 0.25%, and the angles too.", "The r²SCAN gap changes by +58 meV when squeezed and by −58 meV when stretched, so dE/d ln V is −2.88 eV and dE/dP is 53.6 meV per GPa.", "The least direct gap changes by +49 meV when squeezed and by −51 meV when stretched, so its dE/d ln V is −2.50 eV and its dE/dP is 46.5 meV per GPa."]}, "run_times": {"this_property": ["r²SCAN relaxation in a fixed cell, 7 runs (32 atoms, 80 k-points): from 41 s (3 steps) to 76 s (5 steps) on 16 vCPUs (AMD EPYC), summing to 7.8 min.", "r²SCAN single point with band energies, 3 runs (32 atoms, 20 k-points): from 22 s to 27 s (both of those: bands at 35 k-points) on 16 vCPUs (AMD EPYC), summing to 71 s.", "Together these used 2.4 vCPU-hours."]}}